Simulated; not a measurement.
{"formula": "Zr5TiCo6", "space_group": "C2/m", "property": "Bader charges", "method": {"name": "r²SCAN, with Bader's analysis of the density", "program": "our DFT code", "known_error": "In our tests on over 100 crystals, our DFT code's and VASP's mean charges of an element differed by 0.01 e in the median, and by about 0.3 e at most, in perchlorates, where our DFT code's match a calculation with all the electrons."}, "notes": ["Sites are numbered by element in the order of the structure's list, and are given only where an element's atoms differ by 0.05 e or more.", "A Bader charge is not an oxidation state: in a salt it's usually smaller, and in an alloy it also counts how the atoms share the space.", "Our own script averages the atoms' charges, and gives any maximum of the density on a bond between two like atoms of a non-metal or metalloid to those atoms.", "Electrons between the atoms, as in an electride, count as an atom's unless the density has a maximum there.", "The remaining notes are on the crystal's structure and ground state.", "r²SCAN puts the magnetic metals Cr, Fe and Co too low in energy beside many of their compounds, so one that has been made can seem unstable, most of all where that element is among its competing phases.", "r²SCAN can give a metal moments that are too large, or that the real one lacks, and can choose the wrong order."], "structure": {"cell": {"a": 14.605, "b": 4.191, "c": 6.337, "beta": 102.57}, "sites": [["Zr", "2a", 0, 0, 0], ["Zr", "4i", 0.3254, 0, 0.9119], ["Zr", "4i", 0.3295, 0, 0.415], ["Ti", "2c", 0, 0, 0.5], ["Co", "4i", 0.1392, 0, 0.3262], ["Co", "4i", 0.1395, 0, 0.8137], ["Co", "4i", 0.4999, 0, 0.2659]], "relaxed_in": "r²SCAN", "starting_structure": "a calculated one from the Alexandria database"}, "values": {"mean_charges_e": {"Zr": 1.37, "Ti": 1.3, "Co": -1.35}, "charges_of_unlike_sites_e": {"Co1": -1.5, "Co2": -1.53, "Co3": -1.03}, "mean_basin_volumes_Å3": {"Zr": 14.4, "Ti": 9.9, "Co": 17.9}}, "ground_state": {"method": "r²SCAN", "program": "our DFT code", "energy_above_hull_meV_per_atom": 70, "magnetic_order": "antiferromagnetic"}, "run_times": {"this_property": ["Our DFT code, r²SCAN single point with Bader charges (24 atoms, 288 k-points, spin-polarised): 1.7 min on 16 vCPUs (AMD EPYC)."]}}